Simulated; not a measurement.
{"step": "Ru(acac)2* → Ru(acac)* + acac*", "covered_by": "O*, 22 in the cell, or 13.6 a nm²", "abbreviations": {"acac": "acetylacetonate, C5H7O2"}, "face": "RuAl(100)", "about": "Part of a network of reactions for the thermal atomic layer deposition of RuAl on itself. The slab was cut from the crystal at rev-vdW-DF2's lattice (a = 2.993 Å), and is 8.8 Å thick, with its lowest 57% of atoms held and Al outermost. In rev-vdW-DF2 it had the lowest surface energy of 8 endings of 5 low-index faces that aren't polar, each in its smallest cell, at chemical potentials midway between those of the film's equilibria with its two neighbouring solids. In rev-vdW-DF2's tests of this slab with Cl, CO and an adatom, a finer k-mesh than the energies' moved an energy of adsorption by up to 0.02 eV (0.9%), a wider cell (where the site was the same) by 0.02 eV (0.9%), and more held layers by 0.02 eV (1.2%), where the percentages are of those energies' mean size.", "method": "Plane-wave PAW DFT in our DFT code. rev-vdW-DF2 made the structures and vibrations, from starts that learned potentials proposed, and r²SCAN+rVV10, optB88-vdW and RPBE are single points on those structures. optB88-vdW is close kin to rev-vdW-DF2, so their agreement shows little. RPBE has no dispersion, so it binds large fragments too weakly, to the slab and to each other. A star marks what is adsorbed. Energies are electronic, with no zero-point energy unless they say so. PET-MAD ran with D3 dispersion. The slab is Al72Ru54, with its lowest 72 atoms held, in a cell of 1.61 nm² by 30 Å, with a dipole correction. Its k-mesh is 2×2 shifted for structures and 3×3 for energies, which are extrapolated from a Gaussian smearing of 0.2 eV. Each energy had a search for lower electronic states. rev-vdW-DF2's also tested for a magnet, and the other methods have spin only where it found one. In a bond or a structure the slab's atoms are marked (s) and the layer's (l), and z is from the slab's highest atom under the layer alone. Atoms count as bonded within 1.22 times the sum of their covalent radii plus 0.1 Å, and hollows of different stacking aren't told apart. Wavenumbers are with the slab held still, so by the reduced mass the stretch of a bond to one of its atoms is too low, by up to about half where that atom is much the lighter. The layer is held still too, so the stretch of a heavy atom's bond to one of its light atoms can be several times too low. The layer's copies are spectators, and whatever the equation names is added to them. Every structure has that same count, which stay whole on the slab but are arranged anew, and its energy is taken against the layer alone, as its own search arranged it, which needn't be the lowest way. What is added can squeeze the spectators into the rest of a small cell, which can cost more than on a wide face at this coverage. Only a metal atom that is added, bare or in a complex, may bond to spectators, and not if one of its ligands is their like. Any other bond to one counts as another species, and so as another step. Whether such a layer would form, or last at a process's temperature, isn't tested here. Each reactant and product is at its lowest found, in a cell of its own with the whole layer.", "the_layer_alone_in_rev-vdW-DF2": {"copies_by_their_bonds": {"O to 3 Al": 8, "O to 3 Al and 1 Ru": 5, "O to 2 Al and 1 Ru": 4, "O to 2 Al": 3, "O to 2 Al and 2 Ru": 1, "O to 3 Al and 2 Ru": 1}, "it_rebuilds_the_face": "It moves atoms of the slab by up to about 1.7 Å."}, "search": "The learned potential PET-MAD began 64 scans, tried tops in 64 further arrangements of the spectators, and refined the lowest. A further search put DFT's top on the clean face among the spectators.", "known_errors": ["Against 15 barriers of small molecules on Ru, Rh, Ir and NiAl, derived from measurements (three are those of functionals that match molecular beams, one of them RPBE), the mean absolute error was 0.41 eV (46% of the mean size) in rev-vdW-DF2, 0.50 (55%) in r²SCAN+rVV10, 0.35 (39%) in optB88-vdW and 0.16 (18%) in RPBE. On average rev-vdW-DF2 put the 7 from the gas 0.56 eV (77%) too low, the 5 splittings on the surface 0.29 eV (31%) too low and the 3 recombinations 0.28 eV (22%) too high. In rev-vdW-DF2, 29 differences between them of over 0.2 eV (0.87 on average) were 58% off, and 86% had the right sign. So rev-vdW-DF2 missed our pass mark (0.2 eV and 25%, with differences under 50% off and 85% right in sign). RPBE met it. Trends between faces are barely tested. No measured case had a halogen, a precursor or a large ligand, or was on Mo or a silicide.", "In all 26 whole reactions that were checked against tabulated enthalpies (of metal halides, carbonyls and RuO₄), all four methods put the way from the gaseous precursor to the film too far uphill, by a mean 1.6 to 1.9 eV a molecule (47% to 57% of the mean size). Their spread doesn't show this error, and how it's shared among the steps is unknown.", "That check is of clean faces. Among spectators only two values were checked, water's binding among O on Ru and CO's barrier to burning among O on Rh (with 0.44 of a layer, against the measured 0.5), and the mean absolute error was 0.18 eV (20% of the mean size) in rev-vdW-DF2, 0.33 (37%) in r²SCAN+rVV10, 0.18 (21%) in optB88-vdW and 0.27 (30%) in RPBE. These are too few for a pass.", "A lower arrangement may exist. A fragment that is no step's reactant has seldom had such a start.", "Of 161 random states and tops on covered faces, a search twice as long from another seed found one lower by over 0.1 eV for 29 (18%), by 1.12 eV at most, and only a higher one for 25. It found one for 1 of the 2 that had none.", "In 14 random cases with no spin in the narrower cells, VASP's r²SCAN+rVV10 gave the saddles' heights over their two ends within 0.008 eV of this program's on average (1.0% of their mean size), and 0.04 eV at worst."], "outcome": "Its barrier is unknown, which doesn't show that the step is slow. DFT converged no saddle on the lowest proposed path, and gave no sound estimate of its top.", "doubts": ["Some of these results are doubtful; see the notes after them."], "notes_on_the_results": {"doubts": ["Ru(acac)2*, with the layer, moves an atom of the slab by about 1.85 Å, so it doesn't simply lie on the face as that was cut.", "In rev-vdW-DF2 2 of 5 starts of Ru(acac)2* didn't stay as they were. The lowest of those moved an atom of the surface by 2.4 Å, 0.67 eV above the given state.", "Ru(acac)*, with the layer, moves an atom of the slab by about 2.24 Å, so it doesn't simply lie on the face as that was cut.", "Ru(acac)* has an atom of Ru sunk below the slab's outer ones. Sites under a face weren't sought, so another face's or fragment's may have been missed."]}, "run_times": ["a search for a fragment's layers with the learned potential PET-MAD (162 atoms): 6,074 s on 16 vCPUs (Intel Xeon).", "anneals by molecular dynamics, and relaxations with a learned potential, and not DFT (148 atoms): 126 s on one shared H100.", "relaxations with a learned potential, and not DFT (148 atoms): 4 s on one shared H100.", "rev-vdW-DF2 relaxation of a slab in our DFT code, 4 runs (148 atoms): 203 to 365 s each on 16 vCPUs (AMD EPYC, Intel Xeon).", "rev-vdW-DF2 single point on a slab in our DFT code, with a search for lower electronic states, 3 runs (148 atoms): 138 to 812 s each on 16 vCPUs (AMD EPYC, Intel Xeon).", "a search for a fragment's poses with the learned potential PET-MAD (155 atoms): 2,063 s on 16 vCPUs (AMD EPYC).", "a search for a step's saddles with the learned potential PET-MAD, 3 runs (155 to 177 atoms): 3,004 to 8,562 s each on 16 vCPUs (AMD EPYC, Intel Xeon).", "a search for a fragment's poses among spectators with the learned potential PET-MAD (177 atoms): 3,372 s on 16 vCPUs (AMD EPYC).", "rev-vdW-DF2 search for a saddle and its ends in our DFT code, with the learned potential PET-MAD choosing the steps, 2 runs (177 atoms): 1,327 to 5,637 s each on 16 vCPUs (AMD EPYC).", "r²SCAN+rVV10 single point on a slab in our DFT code, with a search for lower electronic states (148 atoms): 1,255 s on 16 vCPUs (Intel Xeon).", "optB88-vdW single point on a slab in our DFT code, with a search for lower electronic states (148 atoms): 94 s on 16 vCPUs (AMD EPYC).", "RPBE single point on a slab in our DFT code, with a search for lower electronic states (148 atoms): 198 s on 16 vCPUs (Intel Xeon).", "rev-vdW-DF2 relaxation of a held top in our DFT code, with the learned potential PET-MAD choosing the steps (177 atoms): 576 s on 16 vCPUs (AMD EPYC)."]}